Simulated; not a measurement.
{"formula": "Sc5Hf5Ge6", "space_group": "Amm2", "property": "plasma frequency and Fermi velocity", "method": {"name": "r²SCAN", "program": "The DFT code and BoltzTraP2 26.3.1", "known_error": "In our tests on 28 metals, its plasma frequencies missed the measured ones by 13% in the median and were mostly too high, most of all in the magnets Fe and FeSn, at 1.7 and 2.6 times the measured."}, "notes": ["BoltzTraP2 interpolated the bands from 315 irreducible k-points. The sums over the Fermi surface are at 300 K, without spin–orbit coupling. The plasma frequency is Drude's, unscreened. All electrons are taken to have one mean free path λ, which isn't calculated. Correlations that make electrons heavier are left out."], "values": {"plasma_frequency_eV": 1.92, "rms_fermi_velocity_1e5_m_per_s": 2.74, "resistivity_times_mean_free_path_1e-16_ohm_m2": 38.2, "lowest_plasma_frequency_eV": 1.81, "highest_plasma_frequency_eV": 2.08, "resistivity_times_mean_free_path_along_best_axis_1e-16_ohm_m2": 36.3, "resistivity_times_mean_free_path_along_worst_axis_1e-16_ohm_m2": 42.8}, "structure": {"cell": {"a": 5.641, "b": 13.709, "c": 7.94}, "sites": [["Sc", "2a", 0, 0, 0], ["Sc", "8f", 0.2508, 0.1669, 0.2533], ["Hf", "2b", 0.5, 0, 0.5073], ["Hf", "4d", 0, 0.1235, 0.6279], ["Hf", "4e", 0.5, 0.1234, 0.8746], ["Ge", "2a", 0, 0, 0.363], ["Ge", "2b", 0.5, 0, 0.1408], ["Ge", "4d", 0, 0.1943, 0.9476], ["Ge", "4e", 0.5, 0.1949, 0.5575]], "relaxed_in": "r²SCAN", "starting_structure": "a calculated one from the Materials Project"}, "ground_state": {"method": "r²SCAN", "program": "dft", "energy_above_hull_meV_per_atom": 23, "magnetic_order": "none"}, "notes_on_the_results": {"notes": ["The plasma frequency is 2.08 eV along a, 1.86 along c and 1.81 along b, with a root mean square of 1.92. On their own k-mesh, these sums have 0.36 states per eV and atom at the Fermi level.", "The resistivity times λ is 36.3 × 10⁻¹⁶ Ω m² along a, 36.3 along c and 42.8 along b, with a harmonic mean of 38.2."]}, "run_times": {"this_property": ["r²SCAN single point with band energies, 5 runs (16 atoms, 175 k-points): from 47 s (bands at 52 k-points) to 2.5 min (bands at 320 k-points) on 16 vCPUs (Intel Xeon), summing to 6.8 min.", "BoltzTraP2, band interpolation and Boltzmann transport, 3 runs (16 atoms, 8 bands): from 3 s (52 irreducible k-points) to 4 s (315 irreducible k-points) on 4 vCPUs (AMD EPYC), summing to 11 s.", "Together these used 1.8 vCPU-hours."]}}